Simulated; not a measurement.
{"formula": "GaSb", "space_group": "F-43m", "property": "sound speeds, the Debye temperature, and rough estimates of the thermal conductivity", "method": {"name": "Christoffel's equation for sound, starting from the crystal as relaxed in optB88-vdW", "program": "VASP 6.6.1", "run_in": "optB88-vdW", "by_quantity": ["Debye temperature, longitudinal speed of sound, transverse speed of sound: optB88-vdW, from the elastic constants"], "in_general": "The elastic constants, from strained cells in the ground state's own method, give the speeds and the Debye temperature. Cahill's model gives the conductivity of a glass, and Slack's formula a rough one for the crystal, with no scattering calculated and the anharmonicity guessed from Poisson's ratio. In our test on 51 measured crystals, with r²SCAN's elastic constants, Slack's was typically off by a factor of 2.6, either way. The ground state's own program gives the stresses. Our own scripts fit the elastic constants to them, and apply the published formulas."}, "structure": {"cell": {"a": 6.203}, "sites": [["Ga", "4a", 0, 0, 0], ["Sb", "4c", 0.25, 0.25, 0.25]], "relaxed_in": "optB88-vdW", "starting_structure": "a calculated one from the Materials Project"}, "values": {"longitudinal_sound_speed_of_a_polycrystal_in_km/s": 3.94, "shear_sound_speed_of_a_polycrystal_in_km/s": 2.31, "Debye_mean_of_the_sound_speeds_in_km/s": 2.54, "highest_sound_speed_in_any_direction_in_km/s": 4.18, "lowest_sound_speed_in_any_direction_in_km/s": 1.93, "acoustic_impedance_of_a_polycrystal_in_MRayl": 21.0, "Debye_temperature_from_the_elastic_constants_in_K": 244, "least_lattice_thermal_conductivity_at_300_K_by_Cahill's_model_in_W/(m_K)": 0.47, "lattice_thermal_conductivity_at_300_K_by_Slack's_formula_in_W/(m_K)": null}, "notes_on_the_results": {"notes": ["Sound, from the elastic constants by VASP's optB88-vdW: in a polycrystal 3.94 km/s lengthwise and 2.31 in shear, from a bulk modulus of 45.0 GPa, a shear modulus of 28.4 GPa and a density of 5.33 g/cm³. Its acoustic impedance is 21.0 MRayl.", "The three waves' speeds in km/s are 3.66, 2.60 and 2.60 along a. Over all directions they range from 1.93 to 4.18.", "Debye temperature: 244 K, from a mean speed of 2.54 km/s, which is over the single crystal's directions and weights the slowest waves most.", "Cahill's model gives 0.47 W/(m K) at 300 K for the conductivity that its lattice would have as a glass, which is roughly the least that it could have.", "In optB88-vdW it is a metal, whose electrons carry and scatter heat, so Slack's estimate is left out."]}, "run_times": {"this_calculation": ["The learned potential PET-OMat, finite-difference Hessian to precondition DFT's relaxation, 2 runs (2 atoms): 9 to 10 s each on 4 vCPUs (AMD EPYC).", "VASP, optB88-vdW relaxation in a fixed cell for the elastic constants, 2 runs (2 atoms, 19×19×19 k-mesh, 3 steps): 4.6 to 4.8 min each on 16 vCPUs (Intel Xeon).", "Together these used 2.5 vCPU-hours."]}}